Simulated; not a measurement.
{"material": "amorphous Si₉₁C₉ at 2.411 g/cm³", "family": "covalent amorphous films", "design": {"base": "Si", "second": "C", "second_percent": 9, "third": null, "third_percent": 0, "fourth": null, "fourth_percent": 0, "packing": 102}, "nominal_atomic_percent": {"C": 9.0, "Si": 91.0}, "method": "One cell of this glass, which learned potentials quenched from the melt and DFT then relaxed. One cell's values scatter about the glass's. Springs hindered gas molecules from forming while it was hot, and where there is Si they also hinder any O from bonding to C or H. The density is an input. So fast a quench leaves far more dangling bonds than a real film has, and the composition may really crystallise or unmix. VASP then calculated the cells in r²SCAN+rVV10 at one k-point, without spin. A cell counts as relaxed if no force is over 0.15 eV/Å. A learned potential proposes how the ions follow a strain or a field, and directions in which it slides are pinned. That can leave one cell's modulus a fifth too high. The moduli are Voigt's averages, an upper bound. Neighbours are counted within 0.4 Å of the sum of their covalent radii but not across four-membered rings, and their means are over the atoms other than hydrogen. The mean bond length averages each kind of bond's median, and leaves out bonds to hydrogen. The formation energy is from the elements' crystals and molecules, whose runs had their own cutoff and k-meshes, with no correction. The electrons' responses are plain r²SCAN's. The spectrum is of independent electrons on a finer mesh, with the empty bands raised by HSE06's shift. The index is at 633 nm, from ε∞ in a finite field, with that spectrum's dispersion. A defect's absorption can pull a cell's index below √ε∞.", "check_against_measurements": {"summary": "Against measurements on deposited films, at their measured densities, this method's mean error, and its root-mean-square error in a change, were: Young's modulus 15% high and 31% (9 cases, and 4 with no value); index 31% high and 76% (10 cases, and 7 with no value); dielectric constant κ 4% low and 23% (13 cases, and 1 with no value). Over amorphous materials of all sorts, they were 1% high and 2% for 50 bond lengths, and 1% high and 13% for 53 coordination numbers. The index did no better than predicting no change. No formation energy or thermal conductivity was compared.", "properties": {"Young's modulus": {"bar": "missed, with an error in a change of 31%, against a bar of 22% and 143% for predicting no change", "least_change_taken_as_resolved": "37%"}, "dielectric constant κ": {"bar": "missed, with an error in a change of 23%, against a bar of 15% and 40% for predicting no change", "least_change_taken_as_resolved": "27%"}, "mean bond length": {"bar": "missed, with an error in a change of 2.7% among films, against a bar of 2% and 22% for predicting no change", "least_change_taken_as_resolved": "4%"}, "mean coordination number": {"bar": "missed, with an error in a change of 13% (15% among films), against a bar of 10% and 69% for predicting no change", "least_change_taken_as_resolved": "17%"}}, "failed": {"refractive index": "an error in a change of 76%, against a bar of 3.5% and 18% for predicting no change"}}, "atoms_in_the_cell": {"C": 9, "Si": 91}, "density_g_per_cm3": 2.411, "mean_coordination": 3.96, "mean_bond_length_angstrom": 2.281, "formation_energy_ev_per_atom": 0.297, "pressure_gpa": 0.617, "hse06_gap_between_levels_at_gamma_ev": 0.295, "failures": ["It gave no elastic constants. The learned potential, which proposes the ions' moves, kept sliding into other minima.", "It gave no response to a field. Its ε∞ was very uneven or far too large, as a level in the gap can make it, and is left out."], "structure_from_the_learned_potential": {"cubic_cell_side_angstrom": 12.242, "positions_angstrom": {"C": [[9.534, 11.604, 8.476], [7.274, 1.083, 8.773], [7.466, 0.389, 10.122], [5.681, 2.881, 7.49], [8.254, 0.281, 5.748], [9.487, 2.363, 7.21], [4.215, 1.1, 9.078], [8.82, 3.382, 7.78], [5.486, 11.799, 6.705]], "Si": [[3.356, 8.274, 6.205], [11.034, 4.189, 4.297], [5.718, 8.312, 6.362], [0.534, 7.36, 3.729], [11.48, 5.922, 10.878], [6.642, 10.977, 1.314], [1.57, 0.764, 3.705], [11.089, 11.507, 7.416], [8.799, 1.686, 4.64], [4.154, 10.924, 10.916], [2.527, 5.641, 1.311], [11.611, 4.87, 8.688], [2.756, 10.051, 7.729], [12.217, 12.181, 0.843], [1.971, 8.604, 11.066], [3.989, 3.251, 3.336], [5.272, 7.813, 11.271], [6.271, 5.475, 1.355], [6.694, 1.525, 11.491], [7.892, 5.173, 11.999], [4.316, 4.35, 10.36], [0.405, 9.831, 7.906], [2.401, 3.236, 6.92], [4.519, 1.086, 10.958], [11.676, 12.14, 10.847], [6.86, 1.301, 1.597], [6.235, 3.557, 2.625], [2.219, 1.099, 5.912], [0.107, 9.837, 10.244], [3.472, 6.58, 3.326], [7.485, 7.136, 10.845], [6.65, 3.724, 10.699], [9.464, 5.092, 7.62], [10.788, 10.539, 3.819], [10.64, 3.243, 2.121], [8.026, 6.594, 8.612], [8.685, 10.64, 0.122], [6.436, 10.388, 3.601], [2.764, 2.5, 11.571], [8.643, 0.726, 7.555], [2.848, 12.057, 9.249], [6.524, 10.834, 10.164], [5.169, 9.106, 0.981], [3.764, 8.481, 9.556], [0.89, 10.774, 3.986], [3.732, 11.465, 6.055], [10.664, 8.169, 10.428], [6.54, 12.078, 5.195], [2.382, 3.282, 1.522], [5.694, 4.21, 6.163], [7.215, 2.962, 8.614], [6.049, 6.264, 7.419], [5.57, 7.344, 2.594], [0.88, 10.168, 1.71], [9.035, 7.275, 3.932], [0.555, 2.845, 8.387], [10.911, 8.383, 4.682], [12.104, 7.968, 1.589], [9.026, 8.382, 12.06], [8.614, 10.17, 7.622], [9.526, 11.107, 5.648], [9.87, 7.163, 1.643], [1.003, 6.781, 12.174], [5.336, 1.256, 3.535], [0.431, 1.99, 2.012], [0.064, 1.156, 6.849], [9.619, 8.228, 8.321], [11.485, 8.075, 6.92], [9.163, 5.288, 5.15], [6.231, 10.29, 7.71], [2.439, 8.717, 4.127], [3.309, 4.745, 5.121], [1.181, 1.359, 10.097], [2.752, 6.18, 7.021], [4.168, 6.235, 8.833], [6.909, 8.242, 4.29], [2.965, 9.838, 0.54], [10.72, 2.384, 5.741], [10.127, 5.062, 0.499], [0.812, 5.273, 4.777], [5.644, 0.978, 7.889], [7.464, 3.693, 4.65], [4.415, 5.789, 12.226], [4.068, 2.89, 8.467], [9.096, 1.383, 2.352], [0.449, 6.077, 7.005], [3.529, 0.117, 2.565], [9.244, 11.898, 10.328], [10.131, 11.569, 1.789], [4.046, 10.479, 3.857], [2.827, 0.075, 0.302]]}}, "structure_relaxed_by_dft": {"cubic_cell_side_angstrom": 12.242, "positions_angstrom": {"C": [[9.517, 11.628, 8.484], [7.253, 1.122, 8.758], [7.457, 0.413, 10.111], [5.65, 2.967, 7.492], [8.261, 0.309, 5.755], [9.521, 2.378, 7.221], [4.186, 1.148, 9.035], [8.8, 3.412, 7.724], [5.462, 11.848, 6.683]], "Si": [[3.304, 8.276, 6.342], [11.086, 4.179, 4.327], [5.683, 8.379, 6.352], [0.483, 7.367, 3.762], [11.453, 5.923, 10.887], [6.532, 10.97, 1.265], [1.592, 0.742, 3.64], [11.068, 11.568, 7.397], [8.82, 1.71, 4.662], [4.315, 10.722, 10.397], [2.472, 5.574, 1.322], [11.547, 4.855, 8.713], [2.509, 10.304, 7.395], [12.085, 12.12, 0.867], [1.969, 8.585, 11.034], [3.972, 3.169, 3.351], [5.212, 7.609, 11.436], [6.275, 5.408, 1.375], [6.692, 1.574, 11.474], [7.961, 5.17, 12.06], [4.592, 4.494, 10.27], [0.285, 9.857, 7.858], [2.347, 3.486, 7.105], [4.512, 1.305, 10.877], [11.635, 12.04, 10.856], [6.861, 1.368, 1.584], [6.249, 3.516, 2.649], [2.257, 1.378, 5.8], [0.077, 9.775, 10.213], [3.475, 6.676, 3.267], [7.452, 7.114, 10.9], [6.803, 3.762, 10.686], [9.43, 5.123, 7.602], [10.767, 10.538, 3.835], [10.638, 3.243, 2.157], [8.007, 6.611, 8.651], [8.622, 10.655, 0.119], [6.473, 10.443, 3.563], [2.523, 1.805, 11.912], [8.641, 0.768, 7.559], [2.848, 12.048, 9.12], [6.635, 10.813, 10.106], [5.143, 9.025, 1.024], [3.883, 8.437, 9.712], [0.877, 10.757, 3.982], [3.712, 11.668, 5.928], [10.62, 8.154, 10.46], [6.567, 12.098, 5.19], [2.336, 3.203, 1.565], [5.716, 4.28, 6.143], [7.22, 3.005, 8.583], [6.133, 6.331, 7.33], [5.606, 7.303, 2.611], [0.852, 10.17, 1.699], [8.98, 7.273, 3.928], [0.525, 2.836, 8.492], [10.855, 8.369, 4.676], [12.096, 7.968, 1.599], [8.975, 8.401, 12.094], [8.612, 10.184, 7.61], [9.534, 11.139, 5.655], [9.859, 7.175, 1.662], [1.0, 6.769, 12.163], [5.339, 1.254, 3.602], [0.367, 1.924, 2.003], [0.134, 1.201, 6.88], [9.584, 8.242, 8.348], [11.425, 8.061, 6.913], [9.185, 5.301, 5.138], [6.213, 10.325, 7.686], [2.389, 8.687, 4.229], [3.468, 4.889, 4.886], [1.127, 1.194, 10.088], [2.722, 6.02, 7.185], [4.338, 6.304, 8.798], [6.882, 8.295, 4.291], [2.915, 9.755, 0.583], [10.754, 2.387, 5.771], [10.168, 5.067, 0.546], [0.853, 5.295, 4.805], [5.628, 1.045, 7.86], [7.478, 3.689, 4.663], [4.38, 5.564, 0.048], [4.06, 2.973, 8.549], [9.077, 1.389, 2.374], [0.42, 6.081, 7.059], [3.606, 0.064, 2.585], [9.242, 11.918, 10.338], [10.039, 11.546, 1.813], [4.077, 10.462, 3.883], [3.533, 12.008, 0.275]]}}, "run_times": ["melt and quenches on learned NEPs in LAMMPS, and an anneal on PET-MAD-S 1.6, 6 runs (100 atoms): 4,130 to 4,977 s each on 4 vCPUs (AMD EPYC).", "r²SCAN+rVV10 relaxation in VASP, 6 runs (100 atoms): 490 to 2,488 s each on 16 vCPUs (AMD EPYC, Intel Xeon).", "r²SCAN response to a field in VASP, with no result: 65 s on 16 vCPUs (AMD EPYC).", "r²SCAN+rVV10 elastic constants in VASP, 5 runs (100 atoms): 734 to 2,072 s each on 16 vCPUs (AMD EPYC).", "HSE06 levels in VASP, 4 runs (100 atoms): 106 to 134 s each on 16 vCPUs (AMD EPYC).", "r²SCAN optical spectrum in VASP, 4 runs (100 atoms): 383 to 642 s each on 16 vCPUs (AMD EPYC, Intel Xeon).", "r²SCAN response to a field in VASP, 3 runs (100 atoms): 1,347 to 3,121 s each on 16 vCPUs (AMD EPYC).", "r²SCAN+rVV10 force constants in VASP, with no result: 447 s on 16 vCPUs (AMD EPYC).", "r²SCAN+rVV10 elastic constants in VASP, with no result: 249 s on 16 vCPUs (Intel Xeon).", "r²SCAN+rVV10 force constants in VASP, 2 runs (100 atoms): 549 to 670 s each on 16 vCPUs (AMD EPYC, Intel Xeon)."]}